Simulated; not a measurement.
{"formula": "GeSi3", "space_group": "P-4m2", "property": "barrier to an atom's migration", "of": {"atom": "Si", "mechanism": "vacancy", "path": "the easiest that leads in all three directions"}, "method": {"name": "r²SCAN in a supercell, on paths from nudged elastic bands in the learned potential PET-MAD", "program": "The DFT code, with UPET 0.3.1 and ASE 3.30 for the paths"}, "notes": ["The barrier is the least energy, above the lowest form of one isolated vacancy, at which the hops that were found join into one network in three directions. The energy to make the vacancy, its binding to other defects, and zero-point motion are left out.", "The supercell has 64 atoms and repeats every 11.0 Å, with the crystal's lattice held. The supercell is neutral, but its vacancy may pass charge to the crystal's bands, and a real one may be charged.", "The potential's own values and the size corrections come from structures that the learned potential PET-MAD relaxed and DFT didn't. The potential was trained on r²SCAN.", "Each energy has its own size correction, for the strain between the defect and its periodic copies, which the potential finds in a cell of 320 atoms.", "For such a defect a potential can be much farther from DFT than for a simple ion in a salt.", "An element's sites are numbered in the order in which the structure lists them.", "Fixed settings of the search for hops, unless a run says otherwise: BFGS relaxes the defect's forms to 0.015 eV/Å or for 150 steps, whichever comes first. A band starts with 5 to 9 images between its ends, and has springs of 1 eV/Å² and the improved tangent. FIRE moves it to 0.3 eV/Å or for 25 steps, and then, with its top image climbing and looser limits for the others, to 0.04 eV/Å or for 80 steps. A band that passes a resting place is split there. A top image that hasn't settled is then moved on its own, by BFGS. A hop is given up if its ends relax to other places, if over 0.12 eV/Å is left on its top image, or if an atom jumps over 2.2 Å between images. In a larger cell BFGS relaxes each form and saddle to 0.01 eV/Å or for 110 steps, with a saddle kept from moving along its band. Any band still running 120 minutes into the search is stopped, and so is any relaxation at 180 minutes.", "Fixed settings of DFT's correction of a hop: it takes up to 10 quasi-Newton steps, which start from the potential's force constants and move no atom over 0.2 Å. They end once the next is predicted to change the energy by under 0.02 eV, or 0.06 after the last that is allowed, and that change is added. A saddle whose first forces reach 0.15 eV/Å (rms) is also tested by a step off it, if any step is left."], "caution": "Some of these results are doubtful; see the notes after them.", "values": {"barrier_in_all_three_directions_by_its_own_sites_alone_eV": 2.14, "hops_calculated_in_DFT": [{"between": "Si2 and Si2", "length_Å": 3.92, "direction": "along ⟨111⟩", "saddle_above_the_lowest_form_eV": 2.14}], "neighbours_of_the_moving_atom": {"at_the_limiting_saddle": "2 Ge at 2.38 to 2.51 Å and 2 Si at 2.50 to 2.80 Å", "nearest_other_atom_there": "Ge at 2.93 Å", "nearest_Ge_there_had_they_not_moved": "2.02 to 2.66 Å", "nearest_Ge_when_it_is_on_its_lattice_site": "2 at 2.39 Å"}, "size_correction_in_the_barrier_eV": -0.06, "by_the_learned_potential_alone": {"barrier_in_all_three_directions_by_its_own_sites_alone_eV": 1.99, "energies_along_the_limiting_hop_without_size_correction_eV": [0.0, 0.19, 1.06, 1.98, 1.89, 2.05, 1.24, 0.19, 0.01], "limiting_hop_bows_by_Å": 0.7}}, "structure": {"cell": {"a": 3.885, "c": 5.493}, "sites": [["Ge", "1a", 0, 0, 0], ["Si", "1c", 0.5, 0.5, 0.5], ["Si", "2g", 0, 0.5, 0.2549]], "relaxed_in": "r²SCAN", "starting_structure": "an ordered model of a disordered alloy, made by putting other elements into a structure from the Materials Project or the Crystallography Open Database and relaxing it with the learned potential PET-OMat"}, "ground_state": {"method": "r²SCAN", "program": "dft", "energy_above_hull_meV_per_atom": 8, "magnetic_order": "none"}, "notes_on_the_results": {"notes": ["Only hops between Si's own sites were tried, and the limiting one is 3.92 Å long, while Ge has like sites 2.39 Å from them. A path by way of those is probably lower, so this needn't be Si's real barrier. In three zinc-blende alloys, an ion's barrier by such long hops was 1.7 to 2.3 times that by short ones, at a composition where it had most of the sites.", "As the potential relaxes it, without DFT, the vacancy is lowest at Si2. It is 0.27 eV higher at Si1.", "The path also needs 1 other kind of hop, with a lower saddle, which this calculation left to the potential.", "In the potential, and before any correction for the cell's size, the limiting hop has a resting place on the way, 0.16 eV below the saddle.", "The supercell's net moment is 0.2 μB with the vacancy at rest, and 0.5 at the saddle. Each was started from one pattern of spins, and other states of the spins or orbitals, which weren't searched, could shift the barrier.", "On the potential's vacancy and saddle, r²SCAN found forces of 0.12 eV/Å (rms). Relaxing them in r²SCAN moved atoms by up to 0.19 Å. That took 2 steps for the vacancy and 1 step for the saddle.", "The easiest path, which crosses the crystal in the ab plane, takes 0.34 eV, by a calculation that rests partly on structures which only the potential relaxed.", "In the supercell the potential has 0.31 eV for the saddle that limits its own easiest path, and on the same structures, with no atom moved, a second potential, PET-OMat, has 0.29 eV.", "The search follows a limited number of forms and hops, and can miss a lower path. Of 12 candidate hops, 6 were followed to a saddle.", "The remaining notes are on the crystal's structure and ground state.", "At its size, the gap in r²SCAN is typically 20 to 40% too narrow, by our tests, and can be under half the real one."]}, "run_times": {"this_property": ["The learned potential PET-MAD, relaxations and nudged elastic bands for a vacancy's hops (63 atoms, at least 6 paths, minima and saddles relaxed again with 319 atoms): 4.0 min on 16 vCPUs (Intel Xeon).", "The learned potential PET-MAD, finite-difference Hessian to precondition DFT's steps, 2 runs (63 atoms): 39 to 46 s each on 4 vCPUs.", "r²SCAN single point, 5 runs (63 atoms, 9 k-points, spin-polarised): 33 to 46 s each on 16 vCPUs (AMD EPYC), summing to 3.3 min.", "Together these used 2.0 vCPU-hours."]}}